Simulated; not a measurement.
{"formula": "RbC8", "space_group": "Fddd", "property": "electric field gradients and quadrupole couplings", "method": {"name": "r²SCAN", "program": "our DFT code", "known_error": "In our tests on 74 crystals, 83 quadrupole couplings of various elements lay typically 10% from the measured ones, and within 25% four times in five, though small ones can be far off."}, "notes": ["The gradients are for atoms at rest. Vzz is the tensor's principal value of largest size. A coupling is the size of eQVzz/h, for the isotope's tabulated quadrupole moment Q (Stone, IAEA, INDC(NDS)-0833, 2021). A site's number counts its element's sites in the structure's order."], "caution": "Some of these results are doubtful; see the notes after them.", "values": {"sites": {"Rb": {"Vzz_1e21_V_per_m2": -7.46, "asymmetry": 0.03, "Vzz_axis": "along c", "isotope": "87Rb", "quadrupole_coupling_size_MHz": 24.1, "highest_NQR_line_MHz": 12.1}, "C1": {"Vzz_1e21_V_per_m2": 1.62, "asymmetry": 0.01}, "C2": {"Vzz_1e21_V_per_m2": 1.58, "asymmetry": 0.02}}}, "structure": {"origin_choice": 2, "cell": {"a": 4.949, "b": 8.572, "c": 22.651}, "sites": [["Rb", "8a", 0.125, 0.125, 0.125], ["C", "32h", 0.1249, 0.2917, 0.5012], ["C", "32h", 0.125, 0.2916, 1]], "relaxed_in": "r²SCAN", "starting_structure": "a calculated one from the Materials Project"}, "ground_state": {"method": "r²SCAN", "program": "our DFT code", "energy_above_hull_meV_per_atom": 0, "magnetic_order": "none"}, "notes_on_the_results": {"notes": ["At C1 and C2, a coarser mesh of k-points may change the gradient by up to a quarter, or by 0.04 × 10²¹ V/m² where it is small.", "The remaining notes are on the crystal's structure and ground state.", "An estimate puts this formula's other structure higher. It rests on a stored DFT result in VASP's r²SCAN, shifted by a fit to the scale of our DFT code's r²SCAN. Only the shift depends on a structure that a learned potential relaxed."]}, "run_times": {"this_property": ["Our DFT code, r²SCAN single point with electric field gradients, 2 runs (18 atoms): 7 s (400 k-points) and 13 s (960 k-points) on 16 vCPUs (Intel Xeon)."]}}